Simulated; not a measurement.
{"formula": "WB2", "space_group": "P6_3/mmc", "property": "Seebeck coefficient against doping and temperature", "of": {"carriers": "holes"}, "method": {"name": "Boltzmann equation at a constant relaxation time, on r²SCAN's bands with spin–orbit coupling", "program": "The DFT code and BoltzTraP2 26.3.1", "known_error": "In our tests on six undoped semimetals at 300 K, it had the wrong sign in four, and missed the measured coefficients by 9 to 177 μV/K. In later tests with the DFT code on ScAs and WSi₂, whose bands overlap by over 1 eV, it had the right signs, and missed their small coefficients by up to 7 μV/K. Our only test on a doped crystal whose bands overlap by over 0.1 eV in r²SCAN was Cu₃SbSe₄, which is really a semiconductor, and there it missed measured coefficients by up to 340 μV/K. Our checks add no k-points between the lines that a note describes, so a value can occasionally be off by several times what they show, above all where many bands cross near an edge, as in a supercell."}, "notes": ["Each mass is that of one parabolic band with as many holes and the same conductivity or Seebeck coefficient. Those are of the holes alone, and count the undoped crystal's own among them. The Seebeck mass is null where no such band was found.", "The values without an axis are for grains of all orientations side by side.", "While one sign of carrier conducts, the coefficient depends on how the relaxation time changes with energy, and not on its length. The second set of values has scattering in proportion to the density of states, which in doped crystals missed measurements by more, nearly always falling short, and sometimes had the wrong sign. Among undoped semimetals it had the measured sign in CoSi, NbP, NbAs, TaAs and ScAs, but on r²SCAN's bands not in Fe₂VAl.", "Doping only moves the Fermi level in the static crystal's bands, which is crude at 10²¹ per cm³. Phonon drag and polarons are left out, and whether the crystal can be so doped or so heated isn't calculated.", "The remaining notes are on the crystal's structure and ground state.", "A real form can lie above another if it is made at high pressure or temperature. DFT can also misrank two forms, as r²SCAN puts rutile above anatase, and hcp Co above bcc."], "caution": "Some of these results are doubtful; see the notes after them.", "structure": {"cell": {"a": 3.01, "c": 13.971}, "sites": [["W", "4f", "1/3", "2/3", 0.6354], ["B", "2b", 0, 0, 0.25], ["B", "2c", "1/3", "2/3", 0.25], ["B", "4f", "1/3", "2/3", 0.0232]], "relaxed_in": "r²SCAN", "starting_structure": "a measured one from the Crystallography Open Database"}, "values": {"net_doping_per_cm3": [1e+18, 1e+19, 1e+20, 1e+21], "seebeck_coefficient_microvolt_per_K": {"300 K": [-3, -3, -3, -2], "600 K": [-5, -5, -5, -5], "900 K": [-7, -7, -7, -7]}, "seebeck_coefficient_with_scattering_by_density_of_states_microvolt_per_K": {"300 K": [-13, -13, -13, -16], "600 K": [-20, -20, -20, -23], "900 K": [-22, -22, -23, -24]}, "seebeck_coefficient_by_axis_microvolt_per_K": {"a": {"300 K": [-3, -3, -3, -2], "600 K": [-4, -4, -4, -4], "900 K": [-5, -5, -5, -5]}, "c": {"300 K": [-3, -3, -3, -2], "600 K": [-6, -6, -6, -6], "900 K": [-9, -9, -9, -9]}}, "conductivity_over_relaxation_time_1e18_per_ohm_m_s": {"300 K": [630, 630, 630, 620], "600 K": [640, 640, 640, 630], "900 K": [640, 640, 640, 630]}, "conductivity_over_relaxation_time_by_axis_1e18_per_ohm_m_s": {"a": {"300 K": [520, 520, 520, 510], "600 K": [520, 520, 520, 520], "900 K": [530, 530, 520, 520]}, "c": {"300 K": [860, 860, 850, 840], "600 K": [860, 860, 860, 850], "900 K": [870, 860, 860, 850]}}, "undoped_seebeck_coefficient_microvolt_per_K": {"300 K": -3, "600 K": -5, "900 K": -7}, "undoped_seebeck_coefficient_with_scattering_by_density_of_states_microvolt_per_K": {"300 K": -13, "600 K": -20, "900 K": -22}, "undoped_seebeck_coefficient_by_axis_microvolt_per_K": {"a": {"300 K": -3, "600 K": -4, "900 K": -5}, "c": {"300 K": -3, "600 K": -6, "900 K": -9}}, "undoped_conductivity_over_relaxation_time_1e18_per_ohm_m_s": {"300 K": 630, "600 K": 640, "900 K": 640}, "undoped_conductivity_over_relaxation_time_by_axis_1e18_per_ohm_m_s": {"a": {"300 K": 520, "600 K": 520, "900 K": 530}, "c": {"300 K": 860, "600 K": 860, "900 K": 870}}, "undoped_carriers_of_each_sign_per_cm3": {"300 K": 8.3e+21, "600 K": 8.4e+21, "900 K": 8.4e+21}, "fermi_level_below_the_valence_band_top_eV": {"300 K": [1.62, 1.62, 1.63, 1.66], "600 K": [1.62, 1.62, 1.62, 1.66], "900 K": [1.61, 1.61, 1.62, 1.65]}, "conductivity_mass_in_electron_masses": {"300 K": [0.55, 0.55, 0.55, 0.58], "600 K": [0.55, 0.55, 0.55, 0.57], "900 K": [0.55, 0.55, 0.55, 0.58]}, "seebeck_mass_in_electron_masses": {"300 K": [null, null, null, null], "600 K": [null, null, null, null], "900 K": [null, null, null, null]}, "overlap_of_these_bands_eV": 2.35}, "ground_state": {"method": "r²SCAN", "program": "dft", "energy_above_hull_meV_per_atom": 34, "magnetic_order": "none"}, "notes_on_the_results": {"notes": ["The undoped crystal's own electrons and holes change the coefficient by 10 μV/K or more up to 10²¹ per cm³ at 300 K, up to 10²¹ at 600 K and up to 10²¹ at 900 K, and the second set's often at heavier doping and lower temperature too. Those values, of which some even have their sign reversed, hang on the overlap, and on giving electrons and holes the same relaxation time. r²SCAN can close a real gap.", "The bands have an overlap of 2.35 eV, against an overlap of 2.40 eV without spin–orbit coupling. A narrow gap or an overlap can change much with the method, and these results with it.", "The sums count the calculated bands' states within 1.2 eV of the band edges, with BoltzTraP2's limit on the Fermi function's argument (fd._FD_XMAX) set to 60. For the second set, our script finds the mean squared velocity at each energy in bins of 0.005 meV, on up to eight randomly shifted k-meshes.", "BoltzTraP2 interpolated the bands from 2,547 k-points that symmetry leaves distinct, and misses further points in and around the overlap by about 6 meV. The crystal's lattice planes lie up to 14.0 Å apart, so each k-point near a band edge was put on a line of 12 across the zone, at right angles to those planes. As a check, the sums were repeated with lines of half as many, and with a Fourier series that is smoother from one line to the next, and on a coarser mesh of the interpolated bands, each time with other random shifts. That changes the given tables of Seebeck coefficients and conductivities by 5% or less, with a coefficient's size taken as at least 86 μV/K and at most 500. Any that it changes by over 5%, or doesn't give, is null, as is an axis's coefficient wherever its conductivity is. So is any mass or power factor that rests on one, or itself changes by over 10%, or whose best doping isn't settled.", "If the real crystal has a gap, even HSE06 may leave it too narrow or closed, since the structure was relaxed without one, which can move the bonds that set it.", "The undoped values hang on the overlap, and the coefficient above all on the assumption that electrons and holes have the same relaxation time.", "No doping that was calculated gives the coefficient the carriers' own sign, so they have no power factor.", "The remaining notes are on the crystal's structure and ground state.", "The crystal lies 34 meV per atom above another structure of this formula, one from our own calculations in space group P6_3/mmc too but with its atoms arranged differently."]}, "run_times": {"this_property": ["r²SCAN+SOC single point with band energies, 4 runs (12 atoms, 588 k-points): from 11 s (bands at 38 k-points) to 28 s (bands at 249 k-points) on 16 vCPUs (AMD EPYC), summing to 86 s.", "r²SCAN+SOC single point with band energies, 8 runs (12 atoms, 588 k-points): from 56 s (bands at 227 k-points) to 2.4 min (bands at 226 k-points) on 4 vCPUs (Intel Xeon), summing to 15 min.", "BoltzTraP2, band interpolation and Boltzmann transport, 3 runs (12 atoms, 16 bands): from 4.3 min (2,118 irreducible k-points) to 4.9 min (2,547 irreducible k-points) on 16 vCPUs (AMD EPYC), summing to 14 min.", "BoltzTraP2, band interpolation and Boltzmann transport (12 atoms, 16 bands, 2,547 irreducible k-points): 2.7 min on 4 vCPUs (AMD EPYC).", "Together these used 5.3 vCPU-hours."]}}